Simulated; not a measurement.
{"formula": "NaPb2PuO6", "space_group": "R3", "property": "magnetic ordering temperature, exchange couplings and magnons", "method": {"name": "r²SCAN+U (U = 1 eV on Pu) fit to collinear orders' energies, with a classical Monte Carlo", "program": "The DFT code and UppASD 6.0.2", "known_error": "Our tests had too few crystals with such spins to give its error."}, "notes": ["These values belong to the calculated collinear order, which may well not be the real one, and another order would have others.", "The couplings are from the energies of collinear orders, with the relaxed crystal held. 12 runs were made, in cells of up to 40 atoms. The k-meshes have 16 to 36 points.", "The Curie–Weiss temperature is much rougher than an ordering temperature, and can have the wrong sign where couplings compete.", "With the same couplings, quantum spins S would have mean-field and Curie–Weiss temperatures (S + 1)/S times as large as these classical ones.", "With a U the couplings and magnons may still be too strong. Classical spins order too low, which can hide that in the temperature.", "The remaining notes are on the crystal's structure and ground state.", "With spin–orbit coupling a gap in r²SCAN+U is usually too narrow, so it needn't be nearer the real one than the gap without.", "r²SCAN+U can choose the wrong magnetic order, or give one to a crystal that really has none."], "caution": "Some of these results are doubtful; see the notes after them.", "structure": {"cell": {"a": 6.014, "c": 14.577}, "sites": [["Na", "3a", 0, 0, 0], ["Pb", "3a", 0, 0, 0.227], ["Pb", "3a", 0, 0, 0.7364], ["Pu", "3a", 0, 0, 0.5093], ["O", "9b", 0.0528, 0.7668, 0.5933], ["O", "9b", 0.0918, 0.3528, 0.1032]], "relaxed_in": "r²SCAN+U (U = 1 eV on Pu)", "starting_structure": "a calculated one from the Alexandria database"}, "values": {"curie_temperature_K": null}, "ground_state": {"method": "r²SCAN+U", "program": "dft", "energy_above_hull_meV_per_atom": 138, "magnetic_order": "ferromagnetic", "kind_of_order_is_decided_in_this_method": false}, "notes_on_the_results": {"notes": ["Because of the f moments of Pu, none of the figures below is given as a value.", "They are fitted to E = −Σ J e·e over pairs of unit vectors, so a positive J favours parallel spins. There are 3 couplings, out to 8.5 Å, which take in those of longer bonds. The fit misses the energies by 0.00 meV per spin, where those energies span 0.24 meV per spin. The spins are Pu 1.0 μB, as their shares of the net moment when all are parallel. Spin–orbit coupling is left out, and the functional describes the f moments of Pu badly, so what follows may be far from the truth.", "The chief couplings in meV, each with the first atom's number of such neighbours: Pu–Pu +0.03 (6 at 5.97 Å), +0.03 (6 at 6.01 Å), 0.00 (6 at 8.48 Å).", "All of one atom's couplings add up to: Pu +0.37 meV.", "In the model this order is stable against every small turn, so no spiral, canting or other order lies lower.", "In a classical Monte Carlo (UppASD) it orders at 1.1 K, against 1.4 K in mean field. The Curie–Weiss temperature is +1.4 K for these classical spins.", "Magnons, by UppASD's linear spin-wave theory without anisotropy: their band is 0.96 meV wide, and the stiffness D of ħω = Dq² is 4.6 meV Å². That is an exchange stiffness A of 0.01 pJ/m.", "The remaining notes are on the crystal's structure and ground state.", "The ground state's moments on plutonium are the spins alone, without the orbital moments that spin–orbit coupling brings. The real moments on plutonium, and their order, may be quite different, or they may vanish.", "The magnetic order is undecided, since the lowest states are too close to rank with confidence."]}, "run_times": {"this_property": ["r²SCAN+U single point, 10 runs (spin-polarised): from 46 s (20 atoms, 36 k-points) to 3.1 min (40 atoms, 3×3×3 k-mesh) on 16 vCPUs (Intel Xeon), summing to 15 min.", "r²SCAN+U single point, 2 runs (20 atoms, 32 k-points, spin-polarised): 60 to 61 s each on 4 vCPUs (Intel Xeon).", "UppASD, classical Heisenberg Monte Carlo temperature scan with the model's ground state and spin waves (1 spin and 9 couplings per cell, supercells of some thousands of spins): 20 s on 16 vCPUs (AMD EPYC).", "Together these used 4.1 vCPU-hours."]}}